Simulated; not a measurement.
{"formula": "CdSO4", "space_group": "Pmn2_1", "property": "relaxed structure and ground state", "method": {"name": "PBEsol", "program": "dft", "in_general": "The crystal is relaxed with density functional theory in a plane-wave PAW code, using PBEsol, a GGA functional, with spin. DFT starts from a learned potential's guess (PET-MAD or PET-OMat) where that lies near the starting structure, and from the starting structure too where the guess goes far. A few collinear magnetic orders are tried wherever a moment survives, and the relaxation keeps the starting symmetry unless such an order lowers it. All this is at 0 K, for perfectly ordered crystals, without zero-point energy, spin–orbit coupling, a Hubbard U or long-range dispersion forces.", "caveats": ["This is the usual orthorhombic CdSO₄. We have no sound structure of the trigonal form that has also been reported."]}, "values": {"volume_Å3_per_atom": 12.27, "density_g_per_cm3": 4.7, "formation_energy_eV_per_atom": -1.439, "band_gap_eV": 3.27, "least_direct_gap_eV": 3.52, "magnetic_order": "none"}, "structure": {"cell": {"a": 6.518, "b": 4.737, "c": 4.769}, "sites": [["Cd", "2a", 0, 0.1332, 0], ["S", "2a", 0, 0.6677, 0.4701], ["O", "2a", 0, 0.3616, 0.4089], ["O", "2a", 0, 0.702, 0.7793], ["O", "4b", 0.1818, 0.8098, 0.3385]], "relaxed_in": "PBEsol", "starting_structure": "a measured one from the Crystallography Open Database", "before_relaxation": {"space_group": "Pmn2_1", "cell": {"a": 6.558, "b": 4.698, "c": 4.719}, "sites": [["Cd", "2a", 0, 0.1416, 0], ["S", "2a", 0, 0.6657, 0.4806], ["O", "2a", 0, 0.36, 0.4203], ["O", "2a", 0, 0.7009, 0.7921], ["O", "4b", 0.1798, 0.8052, 0.3513]]}}, "measured": ["Measured at an unlisted temperature: a = 6.558 Å, b = 4.698 Å and c = 4.719 Å (Zeitschrift für Kristallographie 153, 121, 1980; COD 8103529). The relaxed volume is 1.3% larger. In the measured cell, the relaxed fractional coordinates put every atom within 0.07 Å of its measured place."], "notes_on_the_results": {"notes": ["Relaxed CdSO₄: space group Pmn2_1, 12 atoms in the primitive cell, 12.27 Å³ per atom, 4.70 g/cm³", "Neighbours: Cd has 7 O (6 at 2.23 to 2.52 and 1 at 2.89 Å) [1 more O at 3.02 Å]. S has 4 O (2 at 1.48 and 2 at 1.50 Å). O1 has 1 S at 1.48 Å and 1 Cd at 2.23 Å (S–O–Cd 130°). O2 has 1 S at 1.48 Å and 2 Cd at 2.30 and 2.89 Å. O3 has 1 S at 1.50 Å and 2 Cd at 2.23 and 2.52 Å. The shortest Cd–S distance is 3.14 Å.", "Formation energy: −1.439 eV per atom, from hcp Cd (space group P6_3/mmc), orthorhombic S₈ (space group Fddd) and O₂ molecules.", "Magnetism: no moments survive from a start with parallel spins.", "Band gap (PBEsol): 3.27 eV, indirect, from the zone-boundary point k = (0, 0.5, 0) to Γ. The least direct gap is 3.52 eV, at Γ. Here k is in the reciprocal axes of the conventional cell."]}, "run_times": {"this_calculation": ["PBEsol single point, 2 runs (12 atoms): 8 s (72 k-points, spin-polarised) and 11 s (240 k-points) on 4 vCPUs (AMD EPYC).", "PBEsol relaxation (12 atoms, 72 k-points, 7 steps): 10 s on 4 vCPUs (AMD EPYC).", "PBEsol single point with band energies, 3 runs (12 atoms, 72 k-points): from 5 s (bands at 7 k-points) to 13 s (bands at 103 k-points) on 4 vCPUs (AMD EPYC), summing to 25 s.", "Together these used 3.6 vCPU-minutes."]}}